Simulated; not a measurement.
{"material": "In₀.₀₆₂₅Al₀.₉₃₇₅As/Ge on GaAs(110)", "family": "junctions between semiconductors of different families", "design": {"substrate": "GaAs", "face": "110", "first": "In0.0625Al0.9375As", "second": "Ge"}, "junction": "In₀.₀₆₂₅Al₀.₉₃₇₅As/Ge on GaAs(110)", "substrate": "GaAs", "face": "110", "method": "VASP. Each layer is strained to the substrate's lattice and relaxed in r²SCAN+rVV10. Its band edges are HSE06's, plus the shift that spin–orbit coupling gives the valence edge in r²SCAN. A superlattice of the two, relaxed in r²SCAN, lines them up. An alloy's conduction edge is the centre of its lowest unfolded valley. Its valence edge comes from the centre of its cell's three top levels, split again by the standard three-band formula, with its parents' calculated splitting under this strain and the cell's own strength of spin–orbit coupling.", "check_against_measurements": {"summary": "Against 14 measured junctions between families, the barrier for holes missed by 0.38 eV on average and by up to 0.75. Ten have germanium or its tin alloy as one side, six of them from one laboratory, and all ten steps came out too large in size. Only two join a III–V to a II–VI, and both came out about 0.2 eV too small. The other two, with silicon and copper chloride, came out 0.6 eV too small, and silicon-rich layers were left out of these rules after that was seen. Ten were measured on (001), where the offset depends on the interface's make-up, and all were calculated on (110). Barriers for electrons missed by 0.34 on average, their changes were no better than predicting none, and the gaps weren't scored.", "properties": {"barrier for holes": {"bar": "missed, with values 0.38 eV off on average against a bar of 0.34, though its error in a change is 0.17 where predicting no change has 0.49", "least_change_taken_as_resolved": "0.65 eV"}}, "failed": {"barrier for electrons": "an error in a change of 0.34 eV, against a bar of 0.17 and 0.33 for predicting no change"}}, "limits": "The atoms are at rest and the interfaces abrupt. Each layer is taken as coherent and uniform, whether or not it could be grown so. This method's gaps are mostly too small, by up to about 0.3 eV in cubic III–V compounds, 0.5 in cubic II–VI ones and 0.9 in ZnO, so it can close a narrow gap that is really open. Real interfaces between families mix and dope each other, which is left out. Against the centre of the top levels in cells of 256 atoms, in r²SCAN without spin–orbit coupling, an alloy's valence edge was mostly within 0.04 eV, but up to 0.12 too low in alloys of very unlike anions, whose highest, partly localised level lay up to 0.18 above it. The small cell also mixes the valleys, so the conduction edge can lie 0.3 eV above the cell's lowest level, and is then uncertain by about 0.1.", "definition": "A barrier is the step in energy that a carrier meets in passing from the first layer into the second, as the mean of the superlattice's two interfaces. For electrons it is the second layer's conduction edge less the first's, and for holes the first layer's valence edge less the second's.", "barriers_eV": {"HSE06": {"electrons": -0.03, "holes": -1.148}, "HSE06 with spin–orbit coupling": {"electrons": -0.03, "holes": -1.156}}, "alignment_as_calculated": "of type I, with both carriers in the second layer, though its smaller barrier is near enough to zero for the method's error to change the type", "first_layer": {"material": "In0.0625Al0.9375As", "cell": "one special quasirandom structure of 32 atoms", "unstrained_a_by_Vegards_law_A": 5.692, "mean_strain_in_plane_percent": -0.72, "strain_along_growth_axis_percent": 0.42, "mean_tensile_stress_in_plane_GPa": -1.1, "mean_bond_lengths_A": {"Al–As": 2.448, "In–As": 2.586}, "band_gap_eV": {"HSE06": 1.984, "HSE06 with spin–orbit coupling": 1.897}, "HSE06_valleys_above_conduction_edge_eV": {"X": [0.05, 0.05, 0.0], "Δ": [0.19, 0.19, 0.14], "Γ": [0.74], "L": [0.85, 0.85, 0.74, 0.74]}, "splitting_of_top_two_valence_bands_from_its_parents_under_this_strain_eV": 0.058, "small_cells_own_highest_level_above_the_valence_edge_eV": -0.003, "structure_before_relaxing": {"cell_A": [[7.992, 0.0, 0.0], [0.0, 11.302, 0.0], [0.0, 0.0, 8.085]], "symbols": ["In", "As", "Al", "As", "Al", "As", "Al", "As", "Al", "As", "Al", "As", "Al", "As", "Al", "As", "Al", "As", "Al", "As", "Al", "As", "Al", "As", "Al", "As", "Al", "As", "Al", "As", "Al", "As"], "positions_A": [[0.0, 0.0, 1.011], [0.0, 1.413, 3.032], [1.998, 2.826, 3.032], [1.998, 4.238, 1.011], [0.0, 0.0, 5.053], [0.0, 1.413, 7.074], [1.998, 2.826, 7.074], [1.998, 4.238, 5.053], [0.0, 5.651, 1.011], [0.0, 7.064, 3.032], [1.998, 8.476, 3.032], [1.998, 9.889, 1.011], [0.0, 5.651, 5.053], [0.0, 7.064, 7.074], [1.998, 8.476, 7.074], [1.998, 9.889, 5.053], [3.996, 0.0, 1.011], [3.996, 1.413, 3.032], [5.994, 2.826, 3.032], [5.994, 4.238, 1.011], [3.996, 0.0, 5.053], [3.996, 1.413, 7.074], [5.994, 2.826, 7.074], [5.994, 4.238, 5.053], [3.996, 5.651, 1.011], [3.996, 7.064, 3.032], [5.994, 8.476, 3.032], [5.994, 9.889, 1.011], [3.996, 5.651, 5.053], [3.996, 7.064, 7.074], [5.994, 8.476, 7.074], [5.994, 9.889, 5.053]]}, "structure_after_relaxing": {"cell_A": [[7.992, 0.0, 0.0], [0.0, 11.302, 0.0], [0.0, 0.0, 8.083]], "symbols": ["In", "As", "Al", "As", "Al", "As", "Al", "As", "Al", "As", "Al", "As", "Al", "As", "Al", "As", "Al", "As", "Al", "As", "Al", "As", "Al", "As", "Al", "As", "Al", "As", "Al", "As", "Al", "As"], "positions_A": [[-0.0, 0.01, 1.01], [0.0, 1.495, 3.13], [2.016, 2.854, 3.045], [1.998, 4.234, 1.01], [0.0, 0.003, 5.052], [0.0, 1.495, 6.974], [2.016, 2.854, 7.06], [2.009, 4.257, 5.052], [-0.0, 5.655, 1.01], [-0.0, 7.058, 3.032], [2.011, 8.458, 3.048], [2.094, 9.798, 1.01], [-0.0, 5.658, 5.052], [-0.0, 7.058, 7.073], [2.011, 8.458, 7.057], [1.998, 9.884, 5.052], [3.996, 0.003, 1.01], [3.996, 1.407, 3.031], [5.976, 2.854, 3.045], [5.994, 4.234, 1.01], [3.996, 0.004, 5.052], [3.996, 1.407, 7.074], [5.976, 2.854, 7.06], [5.983, 4.257, 5.052], [3.996, 5.653, 1.01], [3.996, 7.036, 3.042], [5.981, 8.458, 3.048], [5.898, 9.798, 1.01], [3.996, 5.657, 5.052], [3.996, 7.036, 7.063], [5.981, 8.458, 7.057], [5.994, 9.884, 5.052]]}}, "second_layer": {"material": "Ge", "cell": "four atoms", "unstrained_a_by_Vegards_law_A": 5.65, "mean_strain_in_plane_percent": 0.02, "strain_along_growth_axis_percent": 0.04, "mean_tensile_stress_in_plane_GPa": -0.0, "mean_bond_lengths_A": {"Ge–Ge": 2.447}, "band_gap_eV": {"HSE06": 0.806, "HSE06 with spin–orbit coupling": 0.711}, "HSE06_valleys_above_conduction_edge_eV": {"L": [0.0, 0.0, -0.0, -0.0], "Γ": [0.08], "Δ": [0.24, 0.24, 0.24], "X": [0.44, 0.44, 0.44]}, "r2SCAN_splitting_of_top_two_valence_bands_eV": 0.002, "structure_before_relaxing": {"cell_A": [[3.996, 0.0, 0.0], [0.0, 5.651, 0.0], [0.0, 0.0, 3.995]], "symbols": ["Ge", "Ge", "Ge", "Ge"], "positions_A": [[0.0, 0.0, 0.999], [0.0, 1.413, 2.996], [1.998, 2.826, 2.996], [1.998, 4.238, 0.999]]}, "structure_after_relaxing": {"cell_A": [[3.996, 0.0, 0.0], [0.0, 5.651, 0.0], [0.0, 0.0, 3.997]], "symbols": ["Ge", "Ge", "Ge", "Ge"], "positions_A": [[0.0, 0.0, 0.999], [-0.0, 1.413, 2.998], [1.998, 2.826, 2.998], [1.998, 4.238, 0.999]]}}, "superlattice_before_relaxing": {"cell_A": [[7.992, 0.0, 0.0], [0.0, 11.302, 0.0], [0.0, 0.0, 32.154]], "symbols": ["In", "As", "Al", "As", "Al", "As", "Al", "As", "Al", "As", "Al", "As", "Al", "As", "Al", "As", "Al", "As", "Al", "As", "Al", "As", "Al", "As", "Al", "As", "Al", "As", "Al", "As", "Al", "As", "In", "As", "Al", "As", "Al", "As", "Al", "As", "Al", "As", "Al", "As", "Al", "As", "Al", "As", "Al", "As", "Al", "As", "Al", "As", "Al", "As", "Al", "As", "Al", "As", "Al", "As", "Al", "As", "Ge", "Ge", "Ge", "Ge", "Ge", "Ge", "Ge", "Ge", "Ge", "Ge", "Ge", "Ge", "Ge", "Ge", "Ge", "Ge", "Ge", "Ge", "Ge", "Ge", "Ge", "Ge", "Ge", "Ge", "Ge", "Ge", "Ge", "Ge", "Ge", "Ge", "Ge", "Ge", "Ge", "Ge", "Ge", "Ge", "Ge", "Ge", "Ge", "Ge", "Ge", "Ge", "Ge", "Ge", "Ge", "Ge", "Ge", "Ge", "Ge", "Ge", "Ge", "Ge", "Ge", "Ge", "Ge", "Ge", "Ge", "Ge", "Ge", "Ge", "Ge", "Ge", "Ge", "Ge"], "positions_A": [[7.992, 0.01, 1.01], [7.992, 1.495, 3.13], [2.016, 2.854, 3.045], [1.998, 4.234, 1.01], [7.992, 0.003, 5.052], [7.992, 1.495, 6.974], [2.016, 2.854, 7.06], [2.009, 4.257, 5.052], [7.992, 5.655, 1.01], [7.992, 7.058, 3.032], [2.011, 8.458, 3.048], [2.094, 9.798, 1.01], [7.992, 5.658, 5.052], [7.992, 7.058, 7.073], [2.011, 8.458, 7.057], [1.998, 9.884, 5.052], [3.996, 0.003, 1.01], [3.996, 1.407, 3.031], [5.976, 2.854, 3.045], [5.994, 4.234, 1.01], [3.996, 0.004, 5.052], [3.996, 1.407, 7.074], [5.976, 2.854, 7.06], [5.983, 4.257, 5.052], [3.996, 5.653, 1.01], [3.996, 7.036, 3.042], [5.981, 8.458, 3.048], [5.898, 9.798, 1.01], [3.996, 5.657, 5.052], [3.996, 7.036, 7.063], [5.981, 8.458, 7.057], [5.994, 9.884, 5.052], [7.992, 0.01, 9.094], [7.992, 1.495, 11.214], [2.016, 2.854, 11.128], [1.998, 4.234, 9.094], [7.992, 0.003, 13.136], [7.992, 1.495, 15.057], [2.016, 2.854, 15.143], [2.009, 4.257, 13.136], [7.992, 5.655, 9.094], [7.992, 7.058, 11.115], [2.011, 8.458, 11.131], [2.094, 9.798, 9.094], [7.992, 5.658, 13.136], [7.992, 7.058, 15.156], [2.011, 8.458, 15.14], [1.998, 9.884, 13.136], [3.996, 0.003, 9.094], [3.996, 1.407, 11.114], [5.976, 2.854, 11.128], [5.994, 4.234, 9.094], [3.996, 0.004, 13.136], [3.996, 1.407, 15.157], [5.976, 2.854, 15.143], [5.983, 4.257, 13.136], [3.996, 5.653, 9.094], [3.996, 7.036, 11.125], [5.981, 8.458, 11.131], [5.898, 9.798, 9.094], [3.996, 5.657, 13.136], [3.996, 7.036, 15.146], [5.981, 8.458, 15.14], [5.994, 9.884, 13.136], [0.0, 0.0, 17.166], [0.0, 1.413, 19.164], [1.998, 2.826, 19.164], [1.998, 4.238, 17.166], [0.0, 0.0, 21.163], [0.0, 1.413, 23.161], [1.998, 2.826, 23.161], [1.998, 4.238, 21.163], [0.0, 0.0, 25.16], [0.0, 1.413, 27.158], [1.998, 2.826, 27.158], [1.998, 4.238, 25.16], [0.0, 0.0, 29.157], [0.0, 1.413, 31.155], [1.998, 2.826, 31.155], [1.998, 4.238, 29.157], [0.0, 5.651, 17.166], [0.0, 7.064, 19.164], [1.998, 8.477, 19.164], [1.998, 9.889, 17.166], [0.0, 5.651, 21.163], [0.0, 7.064, 23.161], [1.998, 8.477, 23.161], [1.998, 9.889, 21.163], [0.0, 5.651, 25.16], [0.0, 7.064, 27.158], [1.998, 8.477, 27.158], [1.998, 9.889, 25.16], [0.0, 5.651, 29.157], [0.0, 7.064, 31.155], [1.998, 8.477, 31.155], [1.998, 9.889, 29.157], [3.996, 0.0, 17.166], [3.996, 1.413, 19.164], [5.994, 2.826, 19.164], [5.994, 4.238, 17.166], [3.996, 0.0, 21.163], [3.996, 1.413, 23.161], [5.994, 2.826, 23.161], [5.994, 4.238, 21.163], [3.996, 0.0, 25.16], [3.996, 1.413, 27.158], [5.994, 2.826, 27.158], [5.994, 4.238, 25.16], [3.996, 0.0, 29.157], [3.996, 1.413, 31.155], [5.994, 2.826, 31.155], [5.994, 4.238, 29.157], [3.996, 5.651, 17.166], [3.996, 7.064, 19.164], [5.994, 8.477, 19.164], [5.994, 9.889, 17.166], [3.996, 5.651, 21.163], [3.996, 7.064, 23.161], [5.994, 8.477, 23.161], [5.994, 9.889, 21.163], [3.996, 5.651, 25.16], [3.996, 7.064, 27.158], [5.994, 8.477, 27.158], [5.994, 9.889, 25.16], [3.996, 5.651, 29.157], [3.996, 7.064, 31.155], [5.994, 8.477, 31.155], [5.994, 9.889, 29.157]]}, "superlattice_after_relaxing": {"cell_A": [[7.992, 0.0, 0.0], [0.0, 11.302, 0.0], [0.0, 0.0, 32.154]], "symbols": ["In", "As", "Al", "As", "Al", "As", "Al", "As", "Al", "As", "Al", "As", "Al", "As", "Al", "As", "Al", "As", "Al", "As", "Al", "As", "Al", "As", "Al", "As", "Al", "As", "Al", "As", "Al", "As", "In", "As", "Al", "As", "Al", "As", "Al", "As", "Al", "As", "Al", "As", "Al", "As", "Al", "As", "Al", "As", "Al", "As", "Al", "As", "Al", "As", "Al", "As", "Al", "As", "Al", "As", "Al", "As", "Ge", "Ge", "Ge", "Ge", "Ge", "Ge", "Ge", "Ge", "Ge", "Ge", "Ge", "Ge", "Ge", "Ge", "Ge", "Ge", "Ge", "Ge", "Ge", "Ge", "Ge", "Ge", "Ge", "Ge", "Ge", "Ge", "Ge", "Ge", "Ge", "Ge", "Ge", "Ge", "Ge", "Ge", "Ge", "Ge", "Ge", "Ge", "Ge", "Ge", "Ge", "Ge", "Ge", "Ge", "Ge", "Ge", "Ge", "Ge", "Ge", "Ge", "Ge", "Ge", "Ge", "Ge", "Ge", "Ge", "Ge", "Ge", "Ge", "Ge", "Ge", "Ge", "Ge", "Ge"], "positions_A": [[7.992, -0.009, 0.984], [7.992, 1.399, 3.165], [2.012, 2.752, 3.066], [1.997, 4.178, 1.051], [7.992, -0.086, 5.082], [7.992, 1.403, 7.005], [2.014, 2.764, 7.066], [2.009, 4.17, 5.063], [7.992, 5.609, 1.034], [7.992, 6.969, 3.077], [2.01, 8.361, 3.065], [2.082, 9.749, 1.051], [7.992, 5.567, 5.084], [7.992, 6.974, 7.091], [2.01, 8.371, 7.061], [1.998, 9.799, 5.061], [3.996, -0.05, 1.031], [3.996, 1.318, 3.073], [5.979, 2.752, 3.066], [5.995, 4.178, 1.051], [3.996, -0.085, 5.082], [3.996, 1.322, 7.092], [5.977, 2.764, 7.066], [5.983, 4.17, 5.063], [3.996, 5.605, 1.027], [3.996, 6.948, 3.083], [5.982, 8.361, 3.065], [5.91, 9.749, 1.051], [3.996, 5.568, 5.084], [3.996, 6.952, 7.086], [5.981, 8.371, 7.061], [5.993, 9.799, 5.061], [7.992, -0.073, 9.134], [7.992, 1.422, 11.256], [2.017, 2.774, 11.121], [1.997, 4.149, 9.091], [7.992, -0.091, 13.165], [7.992, 1.354, 15.148], [1.998, 2.782, 15.146], [2.005, 4.166, 13.126], [7.992, 5.568, 9.102], [7.992, 6.972, 11.117], [2.013, 8.364, 11.115], [2.094, 9.715, 9.092], [7.992, 5.565, 13.129], [7.992, 7.016, 15.119], [1.995, 8.446, 15.141], [1.998, 9.802, 13.096], [3.996, -0.082, 9.104], [3.996, 1.331, 11.115], [5.975, 2.774, 11.121], [5.995, 4.149, 9.091], [3.996, -0.089, 13.12], [3.996, 1.355, 15.116], [5.994, 2.782, 15.146], [5.987, 4.166, 13.126], [3.996, 5.563, 9.109], [3.996, 6.941, 11.142], [5.979, 8.364, 11.115], [5.897, 9.715, 9.092], [3.996, 5.567, 13.161], [3.996, 7.027, 15.135], [5.996, 8.446, 15.141], [5.994, 9.802, 13.096], [-0.0, 0.026, 17.215], [0.0, 1.519, 19.152], [1.998, 2.931, 19.156], [1.999, 4.267, 17.111], [0.0, 0.091, 21.141], [0.0, 1.506, 23.135], [1.998, 2.919, 23.159], [1.999, 4.329, 21.16], [0.0, 0.091, 25.125], [0.0, 1.494, 27.119], [1.996, 2.91, 27.16], [1.999, 4.328, 25.161], [0.0, 0.096, 29.118], [0.0, 1.528, 31.082], [2.023, 2.881, 31.102], [2.006, 4.351, 29.145], [-0.0, 5.677, 17.192], [0.0, 7.165, 19.143], [1.999, 8.578, 19.155], [1.996, 9.92, 17.115], [0.0, 5.742, 21.141], [0.0, 7.153, 23.145], [1.998, 8.567, 23.159], [1.998, 9.978, 21.16], [0.0, 5.743, 25.149], [0.0, 7.155, 27.149], [1.995, 8.574, 27.164], [1.997, 9.981, 25.158], [0.0, 5.754, 29.154], [0.0, 7.081, 31.207], [2.012, 8.471, 31.11], [2.001, 9.985, 29.173], [3.996, 0.025, 17.195], [3.996, 1.516, 19.143], [5.993, 2.931, 19.156], [5.993, 4.267, 17.111], [3.996, 0.09, 21.141], [3.996, 1.503, 23.144], [5.993, 2.919, 23.159], [5.993, 4.329, 21.16], [3.996, 0.091, 25.145], [3.996, 1.498, 27.147], [5.996, 2.91, 27.16], [5.993, 4.328, 25.161], [3.996, 0.103, 29.157], [3.996, 1.434, 31.207], [5.968, 2.881, 31.102], [5.985, 4.351, 29.145], [3.996, 5.678, 17.199], [3.996, 7.165, 19.147], [5.993, 8.578, 19.155], [5.996, 9.92, 17.115], [3.996, 5.742, 21.141], [3.996, 7.153, 23.141], [5.993, 8.567, 23.159], [5.994, 9.978, 21.16], [3.996, 5.744, 25.142], [3.996, 7.168, 27.131], [5.997, 8.574, 27.164], [5.995, 9.981, 25.158], [3.996, 5.759, 29.118], [3.996, 7.051, 31.179], [5.979, 8.471, 31.11], [5.991, 9.985, 29.173]]}, "run_times": ["r²SCAN+rVV10 relaxation of a strained layer in VASP, 2 runs (4 to 32 atoms): 121 to 859 s each on 16 vCPUs (AMD EPYC).", "r²SCAN and HSE06 levels of a strained layer in VASP, 2 runs (4 to 32 atoms): 413 to 621 s each on 16 vCPUs (AMD EPYC).", "r²SCAN levels of a strained layer, without and with spin–orbit coupling, in VASP, 2 runs (4 to 32 atoms): 45 to 259 s each on 16 vCPUs (AMD EPYC, Intel Xeon).", "r²SCAN relaxation of the superlattice in VASP (128 atoms): 2,009 s on 60 vCPUs (AMD EPYC)."]}